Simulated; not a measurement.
{"formula": "Hf2ZrN2", "space_group": "R-3m", "property": "Bader charges", "method": {"name": "r²SCAN, with Bader's analysis of the density", "program": "our DFT code", "known_error": "In our tests on over 100 crystals, our DFT code's and VASP's mean charges of an element differed by 0.01 e in the median, and by about 0.3 e at most, in perchlorates, where our DFT code's match a calculation with all the electrons."}, "notes": ["A Bader charge is not an oxidation state: in a salt it's usually smaller, and in an alloy it also counts how the atoms share the space.", "Our own script averages the atoms' charges, and gives any maximum of the density on a bond between two like atoms of a non-metal or metalloid to those atoms.", "Electrons between the atoms, as in an electride, count as an atom's unless the density has a maximum there.", "The values leave out spin–orbit coupling."], "structure": {"cell": {"a": 3.23, "c": 23.367}, "sites": [["Hf", "6c", 0, 0, 0.221], ["Zr", "3a", 0, 0, 0], ["N", "6c", 0, 0, 0.3903]], "relaxed_in": "r²SCAN", "starting_structure": "a calculated one, made by putting other elements into a structure from the Materials Project or the Crystallography Open Database and relaxing it with the learned potential PET-OMat"}, "values": {"mean_charges_e": {"Hf": 0.96, "Zr": 1.99, "N": -1.95}, "mean_basin_volumes_Å3": {"Hf": 17.2, "Zr": 11.4, "N": 12.3}}, "ground_state": {"method": "r²SCAN", "program": "our DFT code", "energy_above_hull_meV_per_atom": 0, "magnetic_order": "none"}, "run_times": {"this_property": ["Our DFT code, r²SCAN single point with Bader charges (5 atoms, 1,350 k-points): 15 s on 4 vCPUs (AMD EPYC)."]}}